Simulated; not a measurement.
{"formula": "Sc2Pd", "space_group": "P-62m", "property": "relaxed structure and formation energy", "method": {"name": "r²SCAN", "program": "dft", "known_error": "On alloys and other crystals with few anions or none in our tests, it missed measured formation enthalpies by 0.05 eV per atom and volumes by 1.5% on average. Its competing phases and elements may have used any of our builds. Put on one zero, their energies agreed within 0.13 meV per atom in nine of ten, but about one magnetic run in fifty ended in another state."}, "notes": ["A learned potential took the relaxation's first steps, and DFT finished it. No distortion of lower symmetry was looked for, except any that an order of spins or orbitals brings, so the crystal may be unstable against one.", "The hull is built from a list of measured and predicted phases of these elements, in the same method. Most of those were relaxed by a learned potential and then loosely by DFT, which in a few left the potential's cell as it was.", "In our tests the cohesive energies of 22 transition metals missed by 0.4 eV per atom on average, and a compound carries its elements' errors in proportion.", "The states at the Fermi level are averaged over about 0.1 eV.", "A label such as Sc1 counts that element's sites, in the structure's order.", "The formation energy is relative to hcp Sc (ferromagnetic in r²SCAN, unlike the real metal; the moments lower that metal by about 40 meV per Sc atom) and fcc Pd (ferromagnetic in r²SCAN, unlike the real metal; the moments lower that metal by about 10 meV per Pd atom)."], "values": {"formation_energy_eV_per_atom": -0.596, "energy_above_hull_meV_per_atom": 66, "cohesive_energy_eV_per_atom": 4.65, "band_gap_eV": 0.0, "states_at_fermi_level_per_eV_per_atom": 1.19, "unenhanced_sommerfeld_coefficient_mJ_per_K2_per_mol_of_atoms": 2.82, "density_g_per_cm3": 5.25, "volume_Å3_per_atom": 20.72, "magnetic_order": "none", "dimensions_of_bonding": 3, "is_polar": false, "nearest_neighbours_Å": {"Sc–Pd": 2.58}, "neighbours": {"Sc1": "5 Pd (1 at 2.83 and 4 at 3.08 Å) and 10 Sc (2 at 3.21, 4 at 3.37 and 4 at 3.59 Å)", "Sc2": "4 Pd (2 at 2.58 and 2 at 2.90 Å, the nearest two 101° apart) and 8 Sc (2 at 3.10, 2 at 3.21 and 4 at 3.37 Å) [distorted cuboctahedron]", "Pd1": "9 Sc (3 at 2.83 and 6 at 2.90 Å)", "Pd2": "9 Sc (3 at 2.58 and 6 at 3.08 Å)"}, "shortest_distances_of_other_pairs_Å": {"Pd–Pd": 3.97}, "lowest_mixture_of_other_formulas": [{"formula": "Sc5Pd2", "space_group": "Cccm", "share_of_atoms": 0.778, "formation_energy_eV_per_atom": -0.527, "structure_is_from": "Alexandria"}, {"formula": "ScPd", "space_group": "Pm-3m", "share_of_atoms": 0.222, "formation_energy_eV_per_atom": -0.908, "structure_is_from": "the Materials Project"}], "energy_above_that_mixture_meV_per_atom": 16}, "structure": {"cell": {"a": 6.874, "c": 4.557}, "sites": [["Sc", "3f", 0.4117, 0, 0], ["Sc", "3g", 0.7399, 0, 0.5], ["Pd", "1a", 0, 0, 0], ["Pd", "2d", "1/3", "2/3", 0.5]], "relaxed_in": "r²SCAN", "before_relaxation": {"source": "a calculated one from the Open Quantum Materials Database", "space_group": "P-62m", "cell": {"a": 6.988, "c": 4.368}, "sites": [["Sc", "3f", 0.4112, 0, 0], ["Sc", "3g", 0.7413, 0, 0.5], ["Pd", "1a", 0, 0, 0], ["Pd", "2d", "1/3", "2/3", 0.5]]}}, "notes_on_the_results": {"notes": ["The crystal lies 66 meV per atom above another structure of this formula, one from the Materials Project in space group Fd-3m. That structure has a formation energy of −0.662 eV per atom and 20.1 Å³ per atom, and is listed with 24 atoms in its primitive cell. On its own mesh of k-points, that structure's gap is zero in r²SCAN. The Materials Project or the COD lists a sample in that space group.", "No lower state came from starting with parallel or opposed spins."]}, "run_times": {"relaxation_and_ground_state": ["The learned potential PET-MAD, first guess at the structure, which DFT may not use (9 atoms): 18 s on 4 vCPUs (AMD EPYC).", "r²SCAN single point, 17 runs (9 atoms): from 7 s (200 k-points, light settings) to 31 s (200 k-points, spin-polarised, light settings) on 4 vCPUs (AMD EPYC), summing to 4.7 min.", "r²SCAN single point, 3 runs (spin-polarised, light settings): from 9 s (9 atoms, 200 k-points) to 64 s (18 atoms, 144 k-points) on 16 vCPUs, summing to 92 s.", "r²SCAN relaxation (9 atoms, 243 k-points, 5 steps): 18 s on 4 vCPUs (AMD EPYC).", "r²SCAN relaxation (9 atoms, 539 k-points, 5 steps): 20 s on 16 vCPUs (Intel Xeon).", "r²SCAN single point with band energies (9 atoms, 324 k-points, bands at 130 k-points): 8 s on 16 vCPUs (AMD EPYC).", "Together these used 53 vCPU-minutes."]}}